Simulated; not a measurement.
{"formula": "CaZn2(BO3)2", "space_group": "P-3", "property": "Bader charges", "method": {"name": "r²SCAN+rVV10, with Bader's analysis of the density", "program": "our DFT code", "known_error": "In our tests on over 100 crystals, our DFT code's and VASP's mean charges of an element differed by 0.01 e in the median, and by about 0.3 e at most, in perchlorates, where our DFT code's match a calculation with all the electrons."}, "notes": ["A Bader charge is not an oxidation state: in a salt it's usually smaller, and in an alloy it also counts how the atoms share the space.", "Our own script averages the atoms' charges, and gives any maximum of the density on a bond between two like atoms of a non-metal or metalloid to those atoms.", "The remaining notes are on the crystal's structure and ground state.", "The gap in r²SCAN+rVV10 is typically 20 to 30% too narrow, by our tests."], "values": {"mean_charges_e": {"Ca": 1.64, "Zn": 1.32, "B": 2.39, "O": -1.51}, "mean_basin_volumes_Å3": {"Ca": 11.5, "Zn": 11.3, "B": 1.5, "O": 15.2}}, "structure": {"cell": {"a": 5.063, "c": 5.796}, "sites": [["Ca", "1a", 0, 0, 0], ["Zn", "2d", "1/3", "2/3", 0.2952], ["B", "2d", "1/3", "2/3", 0.757], ["O", "6g", 0.0623, 0.3948, 0.7563]], "relaxed_in": "r²SCAN+rVV10", "starting_structure": "a calculated one from the Alexandria database"}, "ground_state": {"method": "r²SCAN+rVV10", "program": "our DFT code", "energy_above_hull_meV_per_atom": 122, "magnetic_order": "none"}, "run_times": {"this_property": ["Our DFT code, r²SCAN+rVV10 single point with Bader charges (11 atoms, 375 k-points): 19 s on 4 vCPUs (AMD EPYC)."]}}